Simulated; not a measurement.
{"series": "Planar faults in zinc-blende InAs", "what_changes": "the fault or slip", "about": "These values are gathered from the members' own records, and the series may have further members that aren't given here. A pair of members is compared in the methods that have both. The methods disagree on it if two put it in opposite orders, each by more than any stated margin, and it's otherwise too close to tell if one is within that margin. Signs are counted likewise. A percentage is null where the mean size is within the margin. Agreement between methods doesn't show that they're right.", "quantities": [{"quantity": "the fault's energy, in mJ/m²", "methods_and_checks": [{"for": ["antiphase boundary on (1 1 0)", "antiphase boundary on (1 1 2)", "shifted antiphase boundary on (1 1 0)"], "about": "r²SCAN relaxed a member in the DFT code, with plane waves and PAW, and any other functional is a single point on that structure, scaled to its own volume but for HSE06 and TASK. Boundaries of this sort haven't been checked against measurements."}, {"for": ["coherent twin boundary on (1 1 1)", "extrinsic stacking fault on (1 1 1)", "inclusion of four hexagonally stacked layers on (1 1 1)", "intrinsic stacking fault on (1 1 1)", "twin lamella three spacings thick on (1 1 1)"], "about": "r²SCAN relaxed a member in the DFT code, with plane waves and PAW, and any other functional is a single point on that structure, scaled to its own volume but for HSE06 and TASK. Against measured intrinsic, I2 and single Shockley faults in 20 semiconductors, the median error was 10% (6 mJ/m²) in r²SCAN, 11% in HSE06, 18% in PBEsol and 29% in LDA. r²SCAN missed by a factor of 1.7 to 4.6 in ZnO, where it was low, and in GaN, InN, BeO, ZnS and ZnSe, where it was high. Other stackings' energies weren't checked."}], "members": [{"member": "antiphase boundary on (1 1 0)", "note": "In HSE06 the DFT code warned of gap_may_close. That is a numerical caution on a cell with little or no gap, and not a finding.", "r2SCAN": 440.0, "HSE06": 434.0, "PBEsol": 363.0, "LDA": 370.0}, {"member": "antiphase boundary on (1 1 2)", "note": "In HSE06 the DFT code warned of gap_may_close. That is a numerical caution on a cell with little or no gap, and not a finding. The two unlike boundaries charge each other, so that in r²SCAN an electron's potential energy changes by about 1.3 eV from one to the other. So the energy depends on their spacing, and no band edges are given, as the cell's aren't a lone boundary's.", "r2SCAN": 611.0, "HSE06": 620.0, "PBEsol": 501.0, "LDA": 511.0}, {"member": "coherent twin boundary on (1 1 1)", "r2SCAN": 14.6, "HSE06": 13.0, "PBEsol": 15.6, "LDA": 17.1}, {"member": "extrinsic stacking fault on (1 1 1)", "note": "In HSE06 the DFT code warned of gap_may_close. That is a numerical caution on a cell with little or no gap, and not a finding.", "r2SCAN": 29.2, "HSE06": 26.1, "PBEsol": 31.2, "LDA": 34.3}, {"member": "inclusion of four hexagonally stacked layers on (1 1 1)", "note": "In HSE06 the DFT code warned of gap_may_close. That is a numerical caution on a cell with little or no gap, and not a finding.", "r2SCAN": 59.7, "HSE06": 53.8, "PBEsol": 63.9, "LDA": 70.9}, {"member": "intrinsic stacking fault on (1 1 1)", "note": "In HSE06 the DFT code warned of gap_may_close. That is a numerical caution on a cell with little or no gap, and not a finding.", "r2SCAN": 29.8, "HSE06": 26.8, "PBEsol": 32.0, "LDA": 35.5}, {"member": "shifted antiphase boundary on (1 1 0)", "r2SCAN": 507.0, "HSE06": 495.0, "PBEsol": 474.0, "LDA": 520.0}, {"member": "twin lamella three spacings thick on (1 1 1)", "note": "In HSE06 the DFT code warned of gap_may_close. That is a numerical caution on a cell with little or no gap, and not a finding.", "r2SCAN": 29.1, "HSE06": 26.1, "PBEsol": 31.1, "LDA": 34.2}], "agreement": {"margin": 2.0, "all methods": {"on_each_member's_sign": {"agree": 8, "disagree": 0}, "on_each_pair's_order": {"agree": 24, "disagree": 1, "too_close_to_tell": 3}}, "HSE06 against r2SCAN": {"on_each_member's_sign": {"agree": 8, "disagree": 0}, "on_each_pair's_order": {"agree": 25, "disagree": 0, "too_close_to_tell": 3}, "mean_difference": -3.2, "mean_absolute_difference_as_percent_of_the_mean_size": 2.5, "mean_absolute_difference_in_changes_between_members_as_percent_of_their_mean_size": 2.3}, "PBEsol against r2SCAN": {"on_each_member's_sign": {"agree": 8, "disagree": 0}, "on_each_pair's_order": {"agree": 25, "disagree": 0, "too_close_to_tell": 3}, "mean_difference": -26.1, "mean_absolute_difference_as_percent_of_the_mean_size": 13.5, "mean_absolute_difference_in_changes_between_members_as_percent_of_their_mean_size": 16.6}, "LDA against r2SCAN": {"on_each_member's_sign": {"agree": 8, "disagree": 0}, "on_each_pair's_order": {"agree": 24, "disagree": 1, "too_close_to_tell": 3}, "mean_difference": -15.9, "mean_absolute_difference_as_percent_of_the_mean_size": 12.4, "mean_absolute_difference_in_changes_between_members_as_percent_of_their_mean_size": 15.4}}}, {"quantity": "the narrowing of the gap in the repeated cell, in eV", "methods_and_checks": ["Repeating the fault confines an edge that it doesn't bind, which lessens a narrowing or makes it negative. A lone fault has no such part. r²SCAN relaxed a member in the DFT code, with plane waves and PAW, and any other functional is a single point on that structure, scaled to its own volume but for HSE06 and TASK. Against 12 measured falls of an exciton's energy at stacking faults, HSE06's narrowing had a median error of 23% (0.03 eV). It was within 15% for six of seven faults in 4H-SiC and 78% too large for the (4,1) fault, and 31 to 52% too small in GaN, ZnO and GaAs. Other boundaries' levels weren't checked. Cells half as long again moved five narrowings by 0.02 eV (14%) on average, and more than doubled 3C-SiC's, which is polar."], "members": [{"member": "antiphase boundary on (1 1 0)", "note": "In HSE06 the DFT code warned of gap_may_close. That is a numerical caution on a cell with little or no gap, and not a finding.", "HSE06": 0.308, "r2SCAN": 0.089, "TASK": 0.389}, {"member": "coherent twin boundary on (1 1 1)", "HSE06": -0.011, "r2SCAN": -0.004, "TASK": -0.006}, {"member": "extrinsic stacking fault on (1 1 1)", "note": "In HSE06 the DFT code warned of gap_may_close. That is a numerical caution on a cell with little or no gap, and not a finding.", "HSE06": -0.011, "r2SCAN": -0.003, "TASK": -0.005}, {"member": "inclusion of four hexagonally stacked layers on (1 1 1)", "note": "In HSE06 the DFT code warned of gap_may_close. That is a numerical caution on a cell with little or no gap, and not a finding.", "HSE06": -0.006, "r2SCAN": -0.001, "TASK": -0.003}, {"member": "intrinsic stacking fault on (1 1 1)", "note": "In HSE06 the DFT code warned of gap_may_close. That is a numerical caution on a cell with little or no gap, and not a finding.", "HSE06": -0.011, "r2SCAN": -0.003, "TASK": -0.005}, {"member": "shifted antiphase boundary on (1 1 0)", "HSE06": 0.065, "r2SCAN": 0.055, "TASK": 0.085}, {"member": "twin lamella three spacings thick on (1 1 1)", "note": "In HSE06 the DFT code warned of gap_may_close. That is a numerical caution on a cell with little or no gap, and not a finding.", "HSE06": -0.012, "r2SCAN": -0.004, "TASK": -0.006}], "agreement": {"margin": 0.01, "all methods": {"on_each_member's_sign": {"agree": 2, "disagree": 0, "too_close_to_tell": 5}, "on_each_pair's_order": {"agree": 11, "disagree": 0, "too_close_to_tell": 10}}, "r2SCAN against HSE06": {"on_each_member's_sign": {"agree": 2, "disagree": 0, "too_close_to_tell": 5}, "on_each_pair's_order": {"agree": 11, "disagree": 0, "too_close_to_tell": 10}, "mean_difference": -0.0276, "mean_absolute_difference_as_percent_of_the_mean_size": 62.5, "mean_absolute_difference_in_changes_between_members_as_percent_of_their_mean_size": 64.5}, "TASK against HSE06": {"on_each_member's_sign": {"agree": 2, "disagree": 0, "too_close_to_tell": 5}, "on_each_pair's_order": {"agree": 11, "disagree": 0, "too_close_to_tell": 10}, "mean_difference": 0.0181, "mean_absolute_difference_as_percent_of_the_mean_size": 30.0, "mean_absolute_difference_in_changes_between_members_as_percent_of_their_mean_size": 23.6}}}]}